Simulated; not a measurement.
{"formula": "MoSeS", "space_group": "P6_3mc", "property": "point defect", "of": {"defect": "Mo vacancy"}, "method": {"name": "HSE06 supercell at one k-point, with the atoms held where r²SCAN+rVV10 left them after a search in PBEsol, and corrected for its size", "program": "VASP 6.6.1, with our DFT code for the band gap and the permittivities, and pydefect 0.10.1 for the correction", "known_error": "This sort of defect wasn't checked systematically, but donors' levels deeper than 0.1 eV were 0.3 eV from measured ones on average, and anion vacancies' 0.5 eV."}, "notes": ["Charges from +2 to −4 were calculated, in a supercell of 54 atoms whose images lie 9.7 Å apart. There, at one mean-value k-point, away from Γ, VASP relaxed 45 defect structures with PBEsol, and then, with r²SCAN+rVV10, the best at each charge that the defect held. A relaxation stops, often at its first step in the second functional, once it is predicted to gain under 4 meV more in the first or 8 meV in the second, and that gain is counted. One that runs out of steps may have up to 50 meV left. The size correction (after Kumagai and Oba) uses a static permittivity of 6.4 to 15.8 by axis.", "VASP then ran HSE06 on six of the defect's structures and on the perfect cell, with the atoms held. Those are the states that were stable in r²SCAN or might become so, and the hybrid hasn't tested any other charge. The valence-band top is the perfect cell's highest level, moved by r²SCAN's step from its k-point to the true top, and the gap of 1.4 eV is HSE06's by our DFT code.", "Each charge's spin was chosen at a k-point that splits degenerate levels, and in PBEsol unless another came close there, so a higher one may be the true one."], "caution": "Some of these results are doubtful; see the notes after them.", "values": {"host_band_gap_eV": 1.36, "stable_charges": [0, -1, -2], "transition_levels": [{"charges": "0/-1", "above_valence_band_eV": 0.4, "below_conduction_band_eV": 0.96}, {"charges": "-1/-2", "above_valence_band_eV": 1.06, "below_conduction_band_eV": 0.3}]}, "structure": {"cell": {"a": 3.238, "c": 12.733}, "sites": [["Mo", "2b", "1/3", "2/3", 0], ["Se", "2b", "1/3", "2/3", 0.367], ["S", "2b", "1/3", "2/3", 0.6195]], "relaxed_in": "r²SCAN+rVV10", "starting_structure": "a calculated one from the Open Quantum Materials Database"}, "ground_state": {"method": "r²SCAN+rVV10", "program": "our DFT code", "energy_above_hull_meV_per_atom": 6, "magnetic_order": "none"}, "notes_on_the_results": {"notes": ["As the Fermi level rises through the gap, the defect's charge goes from 0 to −1, then −2. (0/−1) lies 0.40 eV above the valence-band top and 0.96 eV below the conduction-band bottom. (−1/−2) lies 1.06 eV above the valence-band top and 0.30 eV below the conduction-band bottom. No positive state was found to be stable in the gap (though the crossing (+1/0) lies only 0.17 eV inside the valence band).", "Counting from the valence-band top, the study from r²SCAN+rVV10's energies, in the same gap, has (0/−1) at 0.42 eV; (−1/−2) at 0.93 eV; (−2/−3) at 1.27 eV.", "At a charge of −2, with two unpaired electrons and 64% of the atoms' spin on three Mo and one Se, its 3 nearest S (at first 2.41 Å away) move about 0.1 Å outwards, and its 3 nearest Se (at first 2.52 Å away) move about 0.1 Å inwards. At a charge of −1, with three unpaired electrons and 67% of the atoms' spin on three Mo, one Se and one S, its 3 nearest S (at first 2.41 Å away) move about 0.05 Å outwards, and its 3 nearest Se (at first 2.52 Å away) move about 0.1 Å inwards. At a charge of 0, with two unpaired electrons and 69% of the atoms' spin on two Mo, two S and one Se, its 3 nearest S (at first 2.41 Å away) move about 0.05 Å outwards, and its 3 nearest Se (at first 2.52 Å away) move by up to 0.1 Å outwards and 0.3 Å inwards.", "At a charge of −2 or above, the vacancy's holes can bond the anions around it in many ways. So further starting structures brought those anions together, or moved one towards the empty site. The most promising new structures, if any, were also relaxed in r²SCAN+rVV10, and count where it finds them clearly lower. A still lower one isn't ruled out. That near the conduction-band bottom, and at so high a charge, (−1/−2) may not lie in the gap at all, given the error of the correction for the cell's size.", "The remaining notes are on the crystal's structure and ground state.", "At its size, the gap in r²SCAN+rVV10 is typically 20 to 40% too narrow, by our tests, and can be under half the real one."]}, "run_times": {"this_property": ["Our DFT code, r²SCAN single point, 2 runs (6 atoms): 5 s (98 k-points) and 7 s (432 k-points) on 4 vCPUs (AMD EPYC).", "Our DFT code, r²SCAN single point with band energies, 4 runs (6 atoms): from 6 s (243 k-points, bands at 4 k-points) to 13 s (300 k-points, bands at 124 k-points) on 4 vCPUs (AMD EPYC), summing to 35 s.", "Our DFT code, HSE06 single point with band energies (6 atoms, 243 k-points, bands at 1 k-point): 30 s on 16 vCPUs (AMD EPYC).", "Our DFT code, HSE06 single point (6 atoms, 243 k-points): 23 s on 16 vCPUs (AMD EPYC).", "Our DFT code, r²SCAN DFPT Γ-point phonons, permittivity and Born charges with their ground state (6 atoms, 243 k-points, further k-points of its own for the field's response): 23 s on 16 vCPUs (AMD EPYC).", "pydefect, finite-size charge corrections, 50 runs: 2 to 4 s each on 4 vCPUs, summing to 1.9 min.", "Its runs, timed or not, include those on the perfect crystal, and the semilocal search for the defect's structures."]}}